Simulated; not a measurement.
{"formula": "Ca2Ni4IrSb3", "space_group": "P-4m2", "property": "Mössbauer parameters", "of": {"nucleus": "193Ir"}, "method": {"name": "r²SCAN", "program": "dft", "known_error": "These runs use the DFT code's usual PAW data, as the ground state did."}, "notes": ["The hyperfine field rests on the calculated magnetic order, leaves out its orbital and dipolar parts, which can be as large, and isn't given as a value. It has hardly been tested at this nucleus, and may be several times off.", "Spin–orbit coupling is left out, which can move the gradients at and beside Ir and Sb. In our tests it moved some heavy elements' by next to nothing, and Bi's in Bi₂Se₃ by over half.", "The gradients are those of the magnetic state, whose order, uneven filling of the orbitals or slight distortion can give a site a gradient or an asymmetry that the structure's symmetry forbids.", "The line was fitted to shifts from −2.26 to +0.26 mm/s, so one outside that range may be further off.", "The remaining notes are on the crystal's structure and ground state.", "The magnetic orders were compared without spin–orbit coupling, which is strong on Ir, and can change which is lowest."], "caution": "The crystal's structure or ground state is in some doubt; see the notes after the results.", "structure": {"cell": {"a": 4.22, "c": 10.377}, "sites": [["Ca", "2g", 0, 0.5, 0.2525], ["Ni", "1a", 0, 0, 0], ["Ni", "1b", 0.5, 0.5, 0], ["Ni", "2g", 0, 0.5, 0.6279], ["Ir", "1c", 0.5, 0.5, 0.5], ["Sb", "1d", 0, 0, 0.5], ["Sb", "2g", 0, 0.5, 0.8683]], "relaxed_in": "r²SCAN", "starting_structure": "a calculated one from the Alexandria database"}, "values": {"sites": {"Ir": {"isomer_shift_mm_per_s": 0.33, "quadrupole_splitting_mm_per_s": 0.41, "Vzz_1e21_V_per_m2": 2.68, "asymmetry": 0, "Vzz_axis": "along c", "contact_hyperfine_field_T": null}}}, "ground_state": {"method": "r²SCAN", "program": "dft", "energy_above_hull_meV_per_atom": 80, "magnetic_order": "ferromagnetic", "kind_of_order_is_decided_in_this_method": false}, "notes_on_the_results": {"notes": ["The parameters are for atoms at rest. Velocities are for the γ ray of 73 keV. The splitting has the sign of eQVzz, for the ground level's tabulated quadrupole moment Q of +751 mb (Stone, IAEA, INDC(NDS)-0833, 2021).", "At Ir the calculation gives a contact hyperfine field of −16.7 T, counted as positive along the crystal's net spin moment.", "By Löwdin's projections in the DFT code, Ir's d orbitals hold 8.20 electrons, and dxy + dx²−y² − (dxz + dyz)/2 − dz² is −0.04, with z along the axis of Vzz. These counts move charge from anions to cations, so they compare only between sites with like neighbours, and to about 0.03 electron. A positive imbalance makes Vzz more positive, but uneven p orbitals, which aren't counted, often outweigh it.", "The isomer shift is against Ir metal, from the density at the nucleus by a straight line that is fitted to the measured shifts of 7 sites. So few sites make the known error itself unsure, and five of them are complex ions, which we calculated in salts of our own choice.", "The remaining notes are on the crystal's structure and ground state.", "The magnetic order is undecided, since the lowest states are too close to rank with confidence. DFT often gives a metal weak moments that the real one lacks, so this one's may not be real."]}, "run_times": {"this_property": ["r²SCAN single point with electric field gradients (10 atoms, 2,250 k-points, spin-polarised): 3.0 min on 16 vCPUs (Intel Xeon).", "r²SCAN single point with electric field gradients on a coarser k-mesh as a check (10 atoms, 968 k-points, spin-polarised): 4.9 min on 4 vCPUs (Intel Xeon).", "r²SCAN single point (10 atoms, 576 k-points, spin-polarised): 78 s on 16 vCPUs (Intel Xeon).", "Together these used 89 vCPU-minutes."]}}